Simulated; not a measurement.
{"reaction": "Al(OEt)3 + H2O → Al(OH)(OEt)2 + EtOH", "what": "Exchange of OEt in triethoxoaluminium with H2O, in the gas", "ligands": {"OEt": "ethoxo", "OH": "hydroxo"}, "about": "Each species is calculated as one uncharged molecule in vacuum, in its lowest form found, whatever its form in a real solid, liquid or vapour. Molecules are chosen to fill series, and some have never been made.", "series": ["Exchange of OEt in M(OEt)3 with H2O, in the gas", "Exchange of X in AlX3 with H2O, in the gas", "Exchange of OEt in Al(OEt)3 with a co-reactant, in the gas"], "method": {"program": "The DFT code, in Gaussian basis sets, with all electrons and scalar relativity (X2C).", "structures": "Shapes, conformers and spins were searched with the learned potential OrbMol-v2. The lowest few of each spin were then relaxed in PBE0-D3(BJ), which also gave the harmonic vibrations. That used x2c-TZVPPall on C and H, and the energies' basis on other atoms.", "energies": "Single points on those structures, each with a search for lower electronic states, in x2c-TZVPPall (quadruple zeta from K on) with added diffuse functions, and with no counterpoise correction. Open shells are unrestricted, and so is a singlet where that lowers it. Each species has the spin that is lowest in ωB97M-V, which is the main method. ωB97M(2) is a double hybrid.", "CCSD(T)": "On restricted Hartree–Fock orbitals, in x2c-TZVPPall, plus MP2's change on going to x2c-QZVPPall with added diffuse functions. Hf to Hg instead have cc-pwCVTZ-PP and cc-pwCVQZ-PP, with core potentials. The valence is correlated, with any shells just under it, and the rest is frozen. It isn't extrapolated to a complete basis.", "thermal_terms": "An ideal gas at 1 bar, of rigid rotors with PBE0-D3(BJ)'s unscaled harmonic vibrations. The entropy of modes under about 100 cm⁻¹ is damped by Grimme's formula. Only one conformer counts, so entropies and free energies of floppy molecules are rough. All the methods share these terms, and the spin–orbit shift.", "charges_and_bond_orders": "Intrinsic charges and spin populations come from the DFT code's own form of intrinsic atomic orbitals, and bond orders are Wiberg–Mayer indices in similar orbitals.", "spin_orbit_coupling": "Only degenerate radicals' first-order lowering is counted, from their PBE0 orbitals, or for a free atom from the DFT code's built-in PBE atom."}, "check_against_measurements": "This reaction counts as unchecked, as the check had too few cases like it. On 30 measured exchange enthalpies (nearly all the mean, per ligand, of replacing all of a centre's halides, methyls or hydrides with HF or water), ωB97M-V is off by a mean of 5 kJ/mol (11%), and passes the marks that were set beforehand.", "check_of_the_search": "Of 139 random reactions that were searched again, with 2.5 times the effort and other random starts, 0 of 263 species and 2 of 32 saddles came out over 4 kJ/mol lower. The largest fall in a barrier was 41 kJ/mol (13%). The reaction enthalpies moved by a mean of 0.1 kJ/mol (0.04%). That leaves out 1 whose repeat hadn't ended.", "products_less_reactants": {"enthalpy_at_298_K_kJ_per_mol": {"ωB97M-V": -0.7, "PBE0-D3(BJ)": -0.3, "r²SCAN-D4": -1.1, "ωB97M(2)": -1.0, "CCSD(T)": 0.0}, "agreement": "The 5 values leave its sign open, as at least one is within 4 kJ/mol of zero. They span 1 kJ/mol.", "its_parts_kJ_per_mol": {"ωB97M-V electronic energy": -1.3, "spin–orbit shift": 0.0, "PBE0-D3(BJ) zero-point energy": 4.4, "heating to 298 K": -3.8}, "PBE0-D3(BJ)_entropy_at_298_K_J_per_mol_K": 30, "ωB97M-V_Gibbs_energy_at_1_bar_kJ_per_mol": {"298 K": -10, "500 K": -18, "700 K": -27}, "D3(BJ)_dispersion's_part_of_PBE0's_value_kJ_per_mol": 5.1}, "barrier": {"path": "One step, in the reactant's spin, in which one molecule of the co-reactant binds to the centre, and passes a hydrogen to the leaving ligand's donor atom. No other mechanism was searched, and one may be faster. Any complex of the two reactants isn't calculated here. Where a Lewis acid meets a base such as NH3 or H2O, the barrier from their complex can be higher by 100 kJ/mol or more.", "search": "It's the lowest found in 48 tries with the learned potential OrbMol-v2, refined in PBE0-D3(BJ). Only the potential's own saddle, which lies close by, was followed downhill to both sides.", "check_against_measurements": "This kind of step is unchecked, as the check had no such case. A check on 9 measured activation energies (of β-hydride elimination from alkyls of B, Al and Ga, and of the decay of SiH4, Si2H6 and GeH4) missed its marks, as only 5 gave a saddle in PBE0. With ωB97M-V added for such saddles, 9 of the same cases give one, and ωB97M-V is off by a mean of 10 kJ/mol (6.3%), and most on Si2H6, whose saddle lies under its products. Its changes between like molecules are 83% off, and too few are clear for a verdict.", "notes": ["The saddle lies below the separate reactants, which first bind to each other.", "In enthalpy the saddle lies below the separate products, so parting those takes more than this barrier."], "from_the_separate_reactants_to_the_saddle_without_tunnelling": {"enthalpy_at_298_K_kJ_per_mol": {"ωB97M-V": -64.4, "PBE0-D3(BJ)": -71.2, "r²SCAN-D4": -77.0, "ωB97M(2)": -60.6, "CCSD(T)": -61.9}, "agreement": "The 5 values agree on its sign. They span 16 kJ/mol, or 26% of ωB97M-V's.", "its_parts_kJ_per_mol": {"ωB97M-V electronic energy": -59.0, "spin–orbit shift": 0.0, "PBE0-D3(BJ) zero-point energy": 1.0, "heating to 298 K": -6.4}, "PBE0-D3(BJ)_entropy_at_298_K_J_per_mol_K": -163, "ωB97M-V_Gibbs_energy_at_1_bar_kJ_per_mol": {"298 K": -16, "500 K": 17, "700 K": 50}, "D3(BJ)_dispersion's_part_of_PBE0's_value_kJ_per_mol": -11.7}, "saddle_in_PBE0-D3(BJ)": {"imaginary_wavenumber_cm⁻¹": 1008, "breaking": [{"bond": "O–H", "length_Å": 1.198, "order": 0.43}, {"bond": "Al–O", "length_Å": 1.827, "order": 0.48}], "forming": [{"bond": "O–H", "length_Å": 1.247, "order": 0.38}, {"bond": "Al–O", "length_Å": 1.858, "order": 0.45}], "moving_hydrogen's_intrinsic_charge_e": 0.39, "centre's_intrinsic_charge_e": 1.42, "atoms_Å": "Al 0.000 0.000 0.000; C 2.752 1.775 0.430; C 2.278 1.380 -0.954; O 0.925 1.032 -0.983; H 2.645 0.940 1.129; H 3.805 2.066 0.414; H 2.168 2.616 0.808; H 2.432 2.216 -1.646; H 2.893 0.549 -1.327; C -1.393 -0.590 -3.145; C -2.079 0.200 -2.057; O -1.636 -0.228 -0.780; H -0.316 -0.415 -3.119; H -1.763 -0.284 -4.126; H -1.580 -1.658 -3.023; H -1.875 1.268 -2.182; H -3.161 0.054 -2.101; C 1.736 -2.620 -0.957; C 1.767 -2.151 0.484; O 0.685 -1.329 0.807; H 2.578 -3.282 -1.172; H 1.795 -1.770 -1.643; H 0.811 -3.163 -1.162; H 1.751 -3.020 1.152; H 2.715 -1.628 0.676; O -1.180 0.814 1.182; H -1.847 0.394 0.280; H -1.341 0.410 2.035"}}, "rates": {"method": "Transition-state theory for this one path, with no tunnelling or recrossing, for a free precursor molecule in 100 Pa of the co-reactant. It's capped where the step or its reverse would outrun the collisions of hard spheres 5 Å across. Where the two bind by over about 90 kJ/mol, most of the precursor can be held as their complex, and reacts more slowly than this. It's the forward rate alone, in the high-pressure limit, so a small molecule at a reactor's pressure can be far slower, and a surface far faster. The rates aren't checked against measurements, and an error of 10 kJ/mol changes one 8-fold at 300 °C. The methods share their entropies, whose error can be tenfold too, and isn't in the spread.", "200 °C": "In every method it's at the cap that the reactants' meeting sets, 10^7.0 per s, so the energies don't limit it.", "300 °C": "In every method it's at the cap that the reactants' meeting sets, 10^6.9 per s, so the energies don't limit it.", "400 °C": {"log10_of_the_rate_per_s": {"ωB97M-V": 6.6, "PBE0-D3(BJ)": 6.9, "r²SCAN-D4": 6.9, "ωB97M(2)": 6.3, "CCSD(T)": 6.4}, "spread_across_methods_in_powers_of_ten": 0.6, "at the cap that the reactants' meeting sets": ["PBE0-D3(BJ)", "r²SCAN-D4"], "in_ωB97M-V": {"set_by": "the saddle", "ΔH_kJ_per_mol": -64, "log10_of_the_prefactor_of_exp(−ΔH/RT)_per_s": 1.7}}}, "species": [{"species": "Al(OEt)3", "name": "triethoxoaluminium", "formula": "C6H15AlO3", "spin": "singlet", "starts_relaxed": {"by the learned potential": 48, "by DFT, until clearly higher": 3}, "in_PBE0-D3(BJ)": {"bonds_to_the_centre": [{"ligand": "OEt", "count": 3, "distances_Å": {"Al–O": 1.681}, "bond_order": 0.79, "relaxed_force_constant_N_per_m": 406, "ligand's_intrinsic_charge_e": -0.49}], "angles_degrees": {"O–Al–O": [120]}, "centre's_charge_e": {"intrinsic": 1.46, "Bader": 2.52}, "dipole_moment_D": 0.33, "highest_filled_level_eV": -7.86, "orbital_gap_eV": 7.45, "zero_point_energy_kJ_per_mol": 557.6, "entropy_at_298_K_J_per_mol_K": 498, "strongest_harmonic_infrared_bands_[cm⁻¹,km/mol]": [[775, 151], [1177, 171], [1206, 842], [3014, 214], [3122, 184]], "atoms_Å": "Al 0.000 0.000 0.000; C 3.051 0.035 -1.474; C 2.392 1.256 -0.869; O 0.999 1.114 -0.765; H 2.645 -0.167 -2.467; H 4.129 0.186 -1.570; H 2.886 -0.842 -0.844; H 2.826 1.460 0.117; H 2.590 2.134 -1.493; C -2.267 0.768 -2.423; C -2.496 0.953 -0.939; O -1.670 0.118 -0.168; H -1.240 1.032 -2.688; H -2.941 1.404 -3.002; H -2.446 -0.270 -2.711; H -2.333 2.003 -0.668; H -3.535 0.716 -0.689; C -0.558 -3.284 0.720; C 0.101 -2.293 1.655; O 0.665 -1.209 0.963; H -0.961 -4.133 1.278; H 0.164 -3.663 -0.006; H -1.382 -2.811 0.181; H -0.630 -1.936 2.390; H 0.904 -2.784 2.214"}}, {"species": "H2O", "name": "water", "formula": "H2O", "smiles": "O", "spin": "singlet"}, {"species": "Al(OH)(OEt)2", "name": "diethoxo(hydroxo)aluminium", "formula": "C4H11AlO3", "spin": "singlet", "starts_relaxed": {"by the learned potential": 44, "by DFT, until clearly higher": 3}, "in_PBE0-D3(BJ)": {"bonds_to_the_centre": [{"ligand": "OH", "count": 1, "distances_Å": {"Al–O": 1.691}, "bond_order": 0.8, "relaxed_force_constant_N_per_m": 409, "ligand's_intrinsic_charge_e": -0.5}, {"ligand": "OEt", "count": 2, "distances_Å": {"Al–O": 1.68}, "bond_order": 0.78, "relaxed_force_constant_N_per_m": 407, "ligand's_intrinsic_charge_e": -0.49}], "angles_degrees": {"O–Al–O": [120]}, "centre's_charge_e": {"intrinsic": 1.48, "Bader": 2.52}, "dipole_moment_D": 0.35, "highest_filled_level_eV": -7.9, "orbital_gap_eV": 7.3, "zero_point_energy_kJ_per_mol": 408.2, "entropy_at_298_K_J_per_mol_K": 447, "strongest_harmonic_infrared_bands_[cm⁻¹,km/mol]": [[348, 112], [647, 172], [1208, 588], [3015, 135], [3122, 120]], "atoms_Å": "Al 0.000 0.000 0.000; O -0.357 -0.032 -1.653; H -1.224 0.172 -1.994; C 2.562 -2.067 -0.855; C 2.735 -0.752 -0.127; O 1.559 -0.345 0.523; H 2.255 -2.851 -0.161; H 1.804 -1.976 -1.637; H 3.499 -2.374 -1.325; H 3.519 -0.845 0.632; H 3.064 0.021 -0.832; C -0.954 -0.912 3.136; C -1.225 0.442 2.516; O -1.194 0.400 1.113; H -1.014 -0.857 4.225; H 0.045 -1.263 2.868; H -1.687 -1.644 2.790; H -0.495 1.171 2.889; H -2.215 0.799 2.816"}}, {"species": "EtOH", "name": "ethanol", "formula": "C2H6O", "smiles": "CCO", "spin": "singlet"}], "run_times": ["search over shapes, conformers and spins, with the learned potential OrbMol-v2, 4 runs (3 to 25 atoms): 13 to 195 s each on 4 vCPUs (AMD EPYC, Intel Xeon).", "PBE0-D3(BJ) relaxations and vibrations, in the DFT code, 2 runs (19 to 25 atoms): 190 to 287 s each on 8 vCPUs (AMD EPYC).", "single points in four functionals, with PBE0's charges and bond orders, in the DFT code, 2 runs (19 to 25 atoms): 77 to 148 s each on 8 vCPUs (AMD EPYC).", "PBE0-D3(BJ) relaxations and vibrations, in the DFT code, 2 runs (3 to 9 atoms): 7 to 13 s each on 4 vCPUs (AMD EPYC).", "single points in four functionals, with PBE0's charges and bond orders, in the DFT code, 2 runs (3 to 9 atoms): 13 to 28 s each on 4 vCPUs (AMD EPYC).", "CCSD(T) in a triple-zeta basis, and MP2 in a quadruple-zeta one, in the DFT code, 2 runs (25 to 28 atoms): 25 to 39 s each on one H200.", "CCSD(T) in a triple-zeta basis, and MP2 in a quadruple-zeta one, in the DFT code (3 atoms): 3 s on 4 vCPUs (AMD EPYC).", "CCSD(T) in a triple-zeta basis, and MP2 in a quadruple-zeta one, in the DFT code (19 atoms): 282 s on 16 vCPUs (AMD EPYC).", "CCSD(T) in a triple-zeta basis, and MP2 in a quadruple-zeta one, in the DFT code (9 atoms): 7 s on 8 vCPUs (AMD EPYC).", "search for the saddle point, with the learned potential OrbMol-v2 (28 atoms): 1,511 s on 4 vCPUs (AMD EPYC).", "PBE0-D3(BJ) saddle search and vibrations, in the DFT code (28 atoms): 99 s on 16 vCPUs (AMD EPYC).", "single points in four functionals, with PBE0's charges and bond orders, in the DFT code (28 atoms): 90 s on 16 vCPUs (AMD EPYC)."]}